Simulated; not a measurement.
{"formula": "Ag3AmF8", "space_group": "C2/m", "property": "band gap", "method": {"name": "HSE06, without phonons or spin–orbit coupling", "program": "our DFT code", "known_error": "We have no test on such magnets, and in our tests on four magnetic dioxides of actinides HSE06 missed the measured gap by 0.3 eV on average."}, "notes": ["Whether the gap is direct is judged in the zone of the magnetic cell, which is twice as large as the crystal's primitive cell and folds its bands.", "With americium this gap may depend on the code: in our one test, of its diiodide, VASP's was 0.4 eV narrower than our DFT code's.", "Spin–orbit coupling, which is left out, splits a partly filled f shell, and may change this gap markedly.", "The remaining notes are on the crystal's structure and ground state.", "Nearly all the compounds of Am from which the hull is built are copies of like elements' compounds, so a missing competing phase is likelier than usual.", "A partly filled 5f shell has several states in r²SCAN, and a calculation can end in one that is up to 0.1 eV per atom above the lowest, with another gap and another ranking of the magnetic orders. An order of the 5f electrons can distort a crystal far more here than it really does: in our tests it strained a cubic one by 3.5%. In our tests against measurement, r²SCAN bound trivalent americium too weakly, by about 0.8 eV for each Am atom, and tetravalent by 0.4. So it can make americium divalent where it really isn't.", "The ground state's moments on americium are the spins alone, without the orbital moments that spin–orbit coupling brings. In trivalent americium, the usual kind, the orbital moment cancels the spin, so americium may really have no moment.", "r²SCAN puts the filled 5f levels of americium too high and the empty ones too low, so the real gap may be much wider than r²SCAN's, as it was by 1.5 to 2 eV in our tests of three dioxides.", "r²SCAN can choose the wrong magnetic order, or give one to a crystal that really has none."], "caution": "The crystal's structure or ground state is in some doubt; see the notes after the results.", "values": {"band_gap_eV": 0.88, "gap_type": "direct", "least_direct_gap_eV": 0.88, "band_gap_with_spin_orbit_eV": null}, "structure": {"cell": {"a": 8.222, "b": 7.508, "c": 5.691, "beta": 91.95}, "sites": [["Ag", "2a", 0, 0, 0], ["Ag", "4f", 0.25, 0.25, 0.5], ["Am", "2b", 0, 0.5, 0], ["F", "4i", 0.2719, 0, 0.7956], ["F", "4i", 0.3181, 0, 0.2722], ["F", "8j", 0.024, 0.2323, 0.227]], "relaxed_in": "r²SCAN", "starting_structure": "a guess, made by putting other elements into another crystal's structure, with its cell estimated from like compounds, by learned potentials and a fit to DFT's volumes"}, "ground_state": {"method": "r²SCAN", "program": "our DFT code", "energy_above_hull_meV_per_atom": 0, "band_gap_eV": 0.08, "band_gap_with_spin_orbit_eV": 0.06, "magnetic_order": "antiferromagnetic", "kind_of_order_is_decided_in_this_method": false}, "notes_on_the_results": {"notes": ["HSE06 with spin–orbit coupling isn't set up here for magnets. The change that the coupling makes in r²SCAN would leave a gap of 0.87 eV, but what it does to this partly filled shell there needn't hold in HSE06.", "The remaining notes are on the crystal's structure and ground state.", "The crystal's relaxation began in space group Pm-3m with 12 atoms in the primitive cell, and didn't keep that symmetry.", "The magnetic order is undecided, since the states that were compared may fill their orbitals differently.", "A run with spin–orbit coupling can settle in several states, so it was started both afresh and from the saved density of a run without the coupling. The start from the density gives the values with the coupling, since it ended 133 meV per Am atom below the fresh start, which had no gap, or one under 0.05 eV. These starts can't rule out a still lower state. Each run that read the density was on our DFT code, and its time includes a repeat of the run that saved it."]}, "run_times": {"this_property": ["Our DFT code, HSE06 single point with band energies, 3 runs (24 atoms, 3×3×3 k-mesh, bands at 5 k-points, spin-polarised): 8.9 to 11 min each on 16 vCPUs (Intel Xeon), summing to 30 min.", "Our DFT code, PBEsol+U single point, 2 runs (24 atoms, 2×2×2 k-mesh, spin-polarised): 16 to 41 s each on 4 vCPUs.", "Our DFT code, PBEsol+U search for the lowest filling of the orbitals (24 atoms, 2×2×2 k-mesh, spin-polarised, light settings): 72 s on 4 vCPUs (AMD EPYC).", "Together these used 8.2 vCPU-hours."]}}